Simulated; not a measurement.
{"title": "The residual resistivity of Mo3Al (A15) with O between the sites, 12.0 for each 100 of all its sites", "composition, at.%": {"Al": 22.3, "Mo": 67.0, "O": 10.7}, "the perfect crystal": "Mo3Al (A15), Pm-3n (223)", "series": ["The residual resistivity of Mo3Al (A15) with O between the sites", "The residual resistivity of Mo3Al (A15) with defects, about 12 for each 100 of all the crystal's sites", "The residual resistivity of conductors with O between the sites, about 12 for each 100 of all the crystal's sites"], "method": "The Kubo–Greenwood formula, summed by our own script on the levels and velocities of plane-wave PAW DFT in VASP 6.6.1, in r²SCAN, PBEsol and LDA, all on structures that PBEsol relaxed at 520 eV on 2×2×2 k-points. Each method has one self-consistent run on each cell, on 8 other inequivalent k-points, at 400 eV, with a Gaussian smearing of 0.1 eV and the PBE PAW datasets O, Al and Mo. The runs have no spin, and no moments were tried. A periodic cell conducts perfectly by itself, so each one's conductivity, as a mean over directions, was summed with an added scattering rate η of 0.1 to 0.5 eV (a Lorentzian's half width), and fitted to 1/(ρ + aη) + cη. The result is the cells' mean ρ, and the extrapolation is our own. The atoms are at rest, so it leaves out phonons, as well as grain boundaries, surfaces, spin–orbit coupling and localisation beyond the cell.", "structures found by": "Three supercells of different shapes each had 48 Al and 144 Mo sites. In each, 23 O atoms were put at random, but at least 2.45 Å apart, on images of one place. That place is the lowest that the learned potential PET-MAD found for a lone one, by relaxing it from 6 holes and points between neighbours. Each cell was shaken and relaxed on PET-MAD, and PBEsol then relaxed its atoms and its cell. The disorder is frozen in, and wasn't annealed. We didn't calculate whether the crystal would hold so much, or would hold it in this form, so a real film may instead have other defects, clusters or a second phase.", "our tests": "We compared about 680 of our results with about 3 defects for each 100 sites, in PBEsol, with the dilute limit by another method and program, which they needn't match exactly. In hosts with ample carriers, about 530 defects with no spin gave a median of 0.99 times that limit, with four fifths between 0.78 and 1.22 times, and all between 0.3 and 2.5. Another 70 weak scatterers, whose limit is under 5 µΩ·cm, gave 0.8 to 2.3 times, and 34 that were run with spin 0.2 to 1.9. In semimetals and other hosts with few carriers, 46 gave 0.1 to 3.3 times. That leaves out the cases that we call unresolved and ten whose guests lay in another place, and no larger amount was compared. The functionals share these errors, so their spread is no bound on them.", "lab check": "This method narrowly passed its lab check on crystals. r²SCAN (or PBEsol, for three with moments) was off by a factor of 1.32 on average, where our limit for passing is 1.35, against the measured residual resistivities of 21 crystals with 2 to 26% of vacancies or solutes. It gave 0.6 to 1.3 times the measured value, but 3.5 times for one nitride whose perfect crystal is unstable. It put in the right order all ten pairs that differ only in amount, and whose measured values differ by over 20%. None had interstitials or exchanged atoms, and none was of NiAl, TiN, Ru, Mo, Rh or Ir.", "results": {"r²SCAN": {"the residual resistivity, in µΩ·cm": 137, "the same from each cell alone, µΩ·cm": [137, 140, 135], "the same from η of 0.2 to 0.6 eV, µΩ·cm": 139, "the same for the perfect crystal, which should give zero, µΩ·cm": 5.1, "states at the Fermi level, per eV and atom": 0.49, "the perfect crystal's states there": 0.4}, "PBEsol": {"the residual resistivity, in µΩ·cm": 135, "the same from each cell alone, µΩ·cm": [136, 137, 133], "the same from η of 0.2 to 0.6 eV, µΩ·cm": 137, "the same for the perfect crystal, which should give zero, µΩ·cm": 6.0, "states at the Fermi level, per eV and atom": 0.53, "the perfect crystal's states there": 0.4}, "LDA": {"the residual resistivity, in µΩ·cm": 135, "the same from each cell alone, µΩ·cm": [135, 136, 132], "the same from η of 0.2 to 0.6 eV, µΩ·cm": 136, "the same for the perfect crystal, which should give zero, µΩ·cm": 6.0, "states at the Fermi level, per eV and atom": 0.53, "the perfect crystal's states there": 0.4}}, "the methods' range, as % of their mean": 1, "the resistivity over the number of defects for each 100 of all the sites, µΩ·cm": {"r²SCAN": 11, "PBEsol": 11, "LDA": 11}, "the relaxed cells, in PBEsol": {"density, g/cm³": 8.42, "the perfect crystal's density, g/cm³": 8.84, "swelling over the perfect crystal with as many sites, % by volume (unsure by 0.5 points or more)": 7.5, "a guest's mean number of host atoms within 1.25 times its distance from the second nearest": {"Al": 1.0, "Mo": 3.5}, "the largest principal strain of any cell against the perfect crystal, at equal volumes, % (unsure by up to 2 points)": 0.8, "rms move of the atoms from their sites, Å": 0.21, "shortest and typical distance from an atom of the first element to the nearest of the second, Å": {"O–O": [2.35, 2.88], "O–Al": [1.74, 1.8], "O–Mo": [1.96, 2.01], "Al–Al": [3.49, 4.1], "Al–Mo": [2.49, 2.65], "Mo–Mo": [2.27, 2.46]}}, "the first cell": {"vectors, Å": [[0.036, -10.058, -10.101], [-0.025, -10.033, 10.076], [-15.055, 0.008, 0.045]], "atoms, Å": [["O", -13.8, -11.85, -2.9], ["O", -11.2, -8.2, -2.65], ["O", -0.14, -9.58, 3.7], ["O", -12.46, -7.56, 6.25], ["O", -0.39, -5.7, 1.22], ["O", -11.56, -8.42, -6.47], ["O", -3.87, -7.04, 2.43], ["O", -11.92, -12.28, -6.11], ["O", -7.09, -7.27, 6.22], ["O", -7.0, -9.94, -6.1], ["O", -3.55, -9.98, 5.42], ["O", -3.92, -9.6, -4.24], ["O", -3.45, -6.82, -1.38], ["O", -1.52, -6.96, 6.53], ["O", -2.97, -11.14, 3.33], ["O", -3.66, -9.89, -0.17], ["O", -8.5, -15.32, -4.13], ["O", -14.53, -14.43, 1.14], ["O", -5.57, -13.82, 4.54], ["O", -1.4, -11.78, -8.11], ["O", -9.75, -10.67, -8.68], ["O", -8.03, -8.83, -8.18], ["O", -5.66, -6.19, -0.56], ["Al", -10.04, -15.04, 0.19], ["Al", -7.5, -12.48, 2.54], ["Al", -10.19, -10.13, -4.81], ["Al", -7.66, -7.52, -2.43], ["Al", -10.09, -10.07, 0.11], ["Al", -7.55, -7.59, 2.37], ["Al", -10.0, -10.08, 5.05], ["Al", -7.68, -17.65, -2.29], ["Al", -9.97, -14.97, 5.09], ["Al", -7.5, -12.56, 7.54], ["Al", -10.01, -5.06, -0.03], ["Al", -7.53, -2.58, 2.49], ["Al", -10.11, -5.08, 5.03], ["Al", -7.58, -12.6, -2.42], ["Al", -10.03, -9.96, 9.87], ["Al", -7.38, -17.32, 2.6], ["Al", -5.02, -15.06, 0.05], ["Al", -2.35, -12.65, 2.42], ["Al", -5.3, -10.16, -5.26], ["Al", -2.35, -7.55, -2.64], ["Al", -5.48, -10.11, -0.1], ["Al", -2.22, -7.61, 2.71], ["Al", -5.27, -9.98, 4.96], ["Al", -2.61, -17.65, -2.27], ["Al", -4.8, -5.26, -4.84], ["Al", -2.44, -2.51, -2.43], ["Al", -4.9, -4.69, 0.1], ["Al", -2.81, -12.59, -7.43], ["Al", -5.03, -15.01, -5.04], ["Al", -2.59, -12.58, -2.52], ["Al", -4.9, -9.98, 9.94], ["Al", -2.45, -17.48, 2.48], ["Al", -0.14, -15.25, -0.32], ["Al", -12.45, -12.55, 2.61], ["Al", -0.13, -10.01, -5.02], ["Al", -12.7, -7.33, -2.4], ["Al", -14.95, -10.09, 0.02], ["Al", -12.46, -7.57, 2.55], ["Al", -14.92, -10.16, 5.39], ["Al", -12.5, -17.63, -2.06], ["Al", -14.98, -5.04, -5.0], ["Al", -12.45, -2.52, -2.49], ["Al", -14.81, -4.89, -0.22], ["Al", -12.63, -2.59, 2.39], ["Al", -14.99, -15.0, -5.07], ["Al", -12.39, -12.76, -2.26], ["Al", -14.95, -10.05, -10.0], ["Al", -12.63, -17.49, 2.49], ["Mo", -8.67, -15.01, 2.6], ["Mo", -6.17, -14.94, 2.6], ["Mo", -10.02, -12.57, 1.36], ["Mo", -9.98, -12.56, 3.84], ["Mo", -7.69, -11.36, 0.04], ["Mo", -7.52, -13.83, 0.09], ["Mo", -8.84, -10.13, -2.4], ["Mo", -6.4, -10.13, -2.52], ["Mo", -9.86, -7.37, -3.86], ["Mo", -10.0, -7.56, -1.13], ["Mo", -7.43, -6.24, -4.95], ["Mo", -7.75, -8.68, -4.75], ["Mo", -8.78, -10.05, 2.54], ["Mo", -6.29, -9.99, 2.46], ["Mo", -10.05, -7.54, 1.33], ["Mo", -10.0, -7.56, 3.81], ["Mo", -7.62, -6.2, 0.02], ["Mo", -7.71, -8.81, -0.03], ["Mo", -8.75, -10.07, 7.53], ["Mo", -6.25, -10.08, 7.54], ["Mo", -10.34, -7.65, 6.37], ["Mo", -10.01, -17.53, -1.17], ["Mo", -7.45, -6.21, 4.56], ["Mo", -7.61, -8.83, 4.96], ["Mo", -8.72, -4.99, -2.52], ["Mo", -6.22, -5.06, -2.45], ["Mo", -9.99, -12.54, 6.34], ["Mo", -9.97, -2.53, -1.26], ["Mo", -7.56, -11.29, 5.05], ["Mo", -7.53, -13.81, 5.11], ["Mo", -8.84, -5.03, 2.47], ["Mo", -6.33, -4.98, 2.48], ["Mo", -10.04, -2.62, 1.22], ["Mo", -9.96, -12.72, -6.24], ["Mo", -7.37, -1.27, -0.15], ["Mo", -7.56, -3.71, -0.02], ["Mo", -8.87, -15.03, -2.2], ["Mo", -6.23, -15.02, -2.43], ["Mo", -10.09, -12.6, -3.61], ["Mo", -10.02, -12.6, -1.12], ["Mo", -7.76, -11.42, -4.84], ["Mo", -7.49, -13.79, -5.06], ["Mo", -8.77, -10.34, -6.97], ["Mo", -6.2, -10.06, -7.97], ["Mo", -9.91, -17.5, 1.28], ["Mo", -9.89, -7.35, -6.21], ["Mo", -7.48, -16.27, 0.02], ["Mo", -7.38, -18.85, -0.08], ["Mo", -3.63, -15.04, 2.48], ["Mo", -1.17, -15.05, 2.49], ["Mo", -5.01, -12.54, 1.17], ["Mo", -4.79, -12.25, 3.56], ["Mo", -2.36, -11.45, -0.1], ["Mo", -2.52, -13.86, -0.08], ["Mo", -3.82, -10.18, -2.31], ["Mo", -1.26, -10.02, -2.49], ["Mo", -5.07, -7.76, -3.97], ["Mo", -5.25, -7.85, -1.63], ["Mo", -2.37, -6.25, -5.09], ["Mo", -2.37, -8.63, -5.17], ["Mo", -3.86, -9.99, 1.91], ["Mo", -1.33, -10.0, 2.15], ["Mo", -5.23, -7.41, 1.06], ["Mo", -5.18, -7.46, 3.85], ["Mo", -2.19, -6.12, 0.09], ["Mo", -2.12, -8.6, 0.05], ["Mo", -3.73, -10.05, 7.48], ["Mo", -1.15, -10.08, 7.69], ["Mo", -5.08, -7.46, 6.38], ["Mo", -5.05, -17.55, -1.25], ["Mo", -2.6, -6.04, 5.01], ["Mo", -2.27, -8.5, 5.37], ["Mo", -3.58, -4.98, -2.48], ["Mo", -1.13, -4.97, -2.57], ["Mo", -5.04, -12.6, 6.31], ["Mo", -4.97, -2.46, -1.31], ["Mo", -2.24, -11.47, 5.26], ["Mo", -2.35, -13.83, 5.1], ["Mo", -3.83, -4.99, 2.53], ["Mo", -1.44, -4.93, 2.76], ["Mo", -5.08, -2.38, 1.25], ["Mo", -5.13, -12.57, -6.31], ["Mo", -2.46, -1.25, 0.04], ["Mo", -2.46, -3.7, -0.04], ["Mo", -3.84, -15.03, -2.48], ["Mo", -1.34, -15.03, -2.66], ["Mo", -5.11, -12.58, -3.77], ["Mo", -5.08, -12.61, -1.28], ["Mo", -2.63, -11.26, -4.95], ["Mo", -2.68, -13.69, -5.02], ["Mo", -3.8, -9.93, -7.62], ["Mo", -1.28, -9.86, -7.49], ["Mo", -4.97, -17.51, 1.21], ["Mo", -4.9, -7.44, -6.43], ["Mo", -2.52, -16.33, 0.01], ["Mo", -2.43, -18.84, 0.05], ["Mo", -13.58, -15.07, 2.8], ["Mo", -11.17, -15.07, 2.63], ["Mo", -15.02, -12.48, 1.27], ["Mo", -14.93, -12.64, 3.86], ["Mo", -12.49, -11.36, 0.1], ["Mo", -12.59, -13.89, 0.15], ["Mo", -13.82, -9.89, -2.33], ["Mo", -11.35, -10.16, -2.3], ["Mo", -14.99, -7.51, -3.74], ["Mo", -14.99, -7.53, -1.22], ["Mo", -12.48, -6.22, -4.95], ["Mo", -12.77, -8.82, -4.89], ["Mo", -13.67, -10.07, 2.5], ["Mo", -11.23, -10.09, 2.56], ["Mo", -14.86, -7.63, 1.28], ["Mo", -14.89, -7.55, 3.9], ["Mo", -12.46, -6.28, 0.06], ["Mo", -12.55, -8.81, 0.13], ["Mo", -13.72, -10.1, 7.72], ["Mo", -11.26, -10.11, 7.57], ["Mo", -14.67, -7.6, 6.4], ["Mo", -14.97, -17.68, -1.15], ["Mo", -12.54, -6.14, 4.87], ["Mo", -12.43, -9.01, 4.91], ["Mo", -13.69, -4.96, -2.57], ["Mo", -11.2, -4.95, -2.49], ["Mo", -14.96, -12.6, 6.34], ["Mo", -14.94, -2.47, -1.25], ["Mo", -12.46, -11.39, 5.07], ["Mo", -12.47, -13.85, 5.1], ["Mo", -13.77, -5.05, 2.51], ["Mo", -11.31, -5.07, 2.47], ["Mo", -14.88, -2.55, 1.14], ["Mo", -0.17, -12.49, -6.37], ["Mo", -12.53, -1.3, 0.01], ["Mo", -12.41, -3.79, -0.02], ["Mo", -13.82, -15.1, -2.52], ["Mo", -11.29, -15.1, -2.37], ["Mo", -0.32, -12.6, -3.98], ["Mo", -0.04, -12.53, -1.3], ["Mo", -12.82, -11.22, -4.66], ["Mo", -12.51, -13.89, -4.94], ["Mo", -13.86, -10.05, -7.47], ["Mo", -11.34, -10.04, -7.63], ["Mo", -15.03, -17.64, 1.32], ["Mo", -14.98, -7.49, -6.25], ["Mo", -12.42, -16.36, 0.15], ["Mo", -12.49, -18.9, 0.15]]}, "run_times": ["relaxations with the learned potential PET-MAD, and not DFT, 5 runs (57 to 215 atoms): 30 to 2,879 s each on 4 vCPUs (AMD EPYC, Intel Xeon).", "PBEsol relaxation, in VASP, 8 runs (192 to 215 atoms): 1,337 to 10,419 s each on 32 vCPUs (AMD EPYC, Intel Xeon).", "r²SCAN single point with optical matrix elements, in VASP, 6 runs (192 to 215 atoms): 1,493 to 3,992 s each on 32 vCPUs (AMD EPYC).", "PBEsol single point with optical matrix elements, in VASP, 6 runs (192 to 215 atoms): 823 to 2,607 s each on 32 vCPUs (AMD EPYC, Intel Xeon).", "LDA single point with optical matrix elements, in VASP, 6 runs (192 to 215 atoms): 1,009 to 2,830 s each on 32 vCPUs (AMD EPYC, Intel Xeon)."]}